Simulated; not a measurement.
{"formula": "Fr2RbInF6", "space_group": "Fm-3m", "property": "band gap", "method": {"name": "HSE06, without phonons or spin–orbit coupling, but for the values that name the coupling", "program": "dft"}, "notes": ["The change that spin–orbit coupling makes to the gap is from HSE06 made self-consistent with it.", "The remaining notes are on the crystal's structure and ground state.", "Nearly all the compounds of Fr from which the hull is built are copies of like elements' compounds, so a missing competing phase is likelier than usual."], "structure": {"cell": {"a": 9.529}, "sites": [["Fr", "8c", 0.25, 0.25, 0.25], ["Rb", "4a", 0, 0, 0], ["In", "4b", 0.5, 0.5, 0.5], ["F", "24e", 0.2815, 0, 0]], "relaxed_in": "r²SCAN", "starting_structure": "a guess, made by putting other elements into another crystal's structure, with its cell estimated from like compounds, by learned potentials and a fit to DFT's volumes"}, "values": {"band_gap_eV": 7.31, "gap_type": "indirect", "valence_top_at": "L", "conduction_bottom_at": "Γ", "least_direct_gap_eV": 7.64, "least_direct_gap_at": "Γ", "band_gap_with_spin_orbit_eV": 7.27, "least_direct_gap_with_spin_orbit_eV": 7.41}, "ground_state": {"method": "r²SCAN", "program": "dft", "energy_above_hull_meV_per_atom": 0, "band_gap_eV": 6.13, "band_gap_with_spin_orbit_eV": 6.11, "magnetic_order": "none"}, "notes_on_the_results": {"on_the_method": {"known_error": "In our tests on 19 halides to which it gave over 6 eV, HSE06 was 2 eV narrower than the measured gap on average."}}, "run_times": {"this_property": ["HSE06 single point with band energies, 2 runs (10 atoms): 7 s (3×3×3 k-mesh, bands at 3 k-points) and 11 s (16 k-points, bands at 1 k-point) on 16 vCPUs (AMD EPYC).", "HSE06+SOC single point with band energies (10 atoms, 16 k-points, bands at 1 k-point): 1.9 min on 32 vCPUs (Intel Xeon).", "Together these used 65 vCPU-minutes."]}}